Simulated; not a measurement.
{"formula": "IrV3O9", "space_group": "C2/c", "property": "point defect", "of": {"defect": "Co on Ir's site"}, "method": {"name": "HSE06 supercell at one k-point, with the atoms held where r²SCAN left them after a search in PBEsol, and corrected for its size", "program": "VASP 6.6.1, with our DFT code for the band gap and the permittivities, and pydefect 0.10.1 for the correction", "known_error": "Twelve levels of V to Ni in five semiconductors, none an oxide or halide, lay 0.2 eV too near the valence band on average and up to 0.75."}, "notes": ["Charges from +2 to −2 were calculated, in a supercell of 78 atoms whose images lie 10.1 Å apart. There, at one mean-value k-point, away from Γ, VASP relaxed 25 defect structures with PBEsol, and then, with r²SCAN, the best at each charge that the defect held. A relaxation stops, often at its first step in the second functional, once it is predicted to gain under 4 meV more in the first or 8 meV in the second, and that gain is counted. One that runs out of steps may have up to 50 meV left. The size correction (after Kumagai and Oba) uses a static permittivity of 10.7 to 13.1 by axis.", "Where Co has a partly filled d or f shell, its levels are less sure, since its structures and spins come from semilocal functionals, and a hybrid too can misplace such a shell.", "An electron that might trap itself beside it wasn't sought. Only the nearest neighbours are listed, so longer bonds may be left out."], "caution": "Some of these results are doubtful; see the notes after them.", "values": {"host_band_gap_eV": 1.67, "stable_charges": [0, -1], "further_charges_may_be_stable": true, "transition_levels": [{"charges": "0/-1", "above_valence_band_eV": null, "below_conduction_band_eV": null}]}, "structure": {"cell": {"a": 14.072, "b": 6.981, "c": 10.053, "beta": 126}, "sites": [["Ir", "4c", 0.25, 0.25, 0], ["V", "4e", 0, 0.4746, 0.25], ["V", "8f", 0.1221, 0.1002, 0.1814], ["O", "4a", 0, 0, 0], ["O", "8f", 0.0732, 0.327, 0.1953], ["O", "8f", 0.1026, 0.3922, 0.9095], ["O", "8f", 0.1619, 0.0392, 0.8418], ["O", "8f", 0.2314, 0.1254, 0.1613]], "relaxed_in": "r²SCAN", "starting_structure": "a calculated one from the Alexandria database"}, "ground_state": {"method": "r²SCAN", "program": "our DFT code", "energy_above_hull_meV_per_atom": 4, "magnetic_order": "none"}, "notes_on_the_results": {"notes": ["VASP then ran HSE06 on two of the defect's structures and on the perfect cell, with the atoms held. Those are the states that were stable in r²SCAN or might become so, with any other spin that lay lowest in PBEsol but that neither of the two could hold, and the hybrid hasn't tested any other charge. The valence-band top is the perfect cell's highest level, moved by r²SCAN's step from its k-point to the true top, and the gap of 1.7 eV is HSE06's by our DFT code. These values leave out spin–orbit coupling, which narrows the ground state's gap by 0.07 eV.", "As the Fermi level rises through the gap, the defect's charge goes from 0 to −1. (0/−1) isn't settled: at a charge of 0, a further hole may well be held like the one before it, but this method can't show by how much. It isn't known whether the defect can turn positive.", "Counting from the valence-band top, the study from r²SCAN's energies, in the same gap, has (0/−1) at 0.46 eV.", "At a charge of −1, with three unpaired electrons and 90% of the atoms' spin on one Co, it has 6 O at 1.97 to 2.04 Å, where Ir had 6 O at 1.98 Å.", "At a charge of −1, HSE06 leaves a force of 0.7 eV/Å, net of any in the perfect cell, on an atom, so that state might gain up to some tenths of an eV by relaxing.", "These further numbers aren't settled. By HSE06's own states, at 0 and −1, (0/−1) lies 0.20 eV inside the valence band.", "The remaining notes are on the crystal's structure and ground state.", "In our tests on compounds of Rh, Ir, Pd, Pt or Au with oxygen or a halogen, so narrow a gap in r²SCAN was typically 45 to 65% narrower than HSE06's, which may itself be too wide."]}, "run_times": {"this_property": ["Our DFT code, r²SCAN single point (26 atoms, 30 k-points): 15 s on 4 vCPUs (Intel Xeon).", "Our DFT code, HSE06 single point with band energies (26 atoms, 45 k-points, bands at 3 k-points): 7.9 min on 16 vCPUs (Intel Xeon).", "Our DFT code, r²SCAN single point with band energies (26 atoms, 60 k-points, bands at 4 k-points): 13 s on 16 vCPUs (Intel Xeon).", "Our DFT code, r²SCAN DFPT Γ-point phonons, permittivity and Born charges with their ground state (26 atoms, 60 k-points, further k-points of its own for the field's response): 5.2 min on 16 vCPUs (Intel Xeon).", "pydefect, finite-size charge corrections, 24 runs: 2 to 3 s each on 4 vCPUs (AMD EPYC), summing to 59 s.", "Its runs, timed or not, include those on the perfect crystal, and the semilocal search for the defect's structures."]}}